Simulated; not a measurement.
{"formula": "LiIn(IO3)4", "space_group": "P-1", "property": "Seebeck coefficient against doping and temperature", "of": {"carriers": "electrons"}, "method": {"name": "Boltzmann equation at a constant relaxation time, on HSE06's bands with spin–orbit coupling, as our own script fitted them to its levels and r²SCAN's", "program": "The DFT code and BoltzTraP2 26.3.1", "known_error": "In our only tests with gaps over 1 eV in r²SCAN, on three oxides and TiCoSb, whose gaps reach 2.2 eV, it fell short of all 14 measured coefficients, typically by a third. Our checks add no k-points between the lines that a note describes, so a value can occasionally be off by several times what they show, above all where many bands cross near an edge, as in a supercell."}, "notes": ["Each mass is that of one parabolic band with as many electrons and the same conductivity or Seebeck coefficient.", "The values without an axis are for grains of all orientations side by side. In so low a symmetry the axes are the conductivity's principal ones, which are found anew at each doping and temperature.", "While one sign of carrier conducts, the coefficient depends on how the relaxation time changes with energy, and not on its length. The second set of values has scattering in proportion to the density of states, which in doped crystals missed measurements by more, nearly always falling short, and sometimes had the wrong sign.", "The highest power factor is sought among the dopings of 10¹⁷ to 10²¹ per cm³ that give the coefficient the carriers' own sign, and leave the Fermi level within 0.5 eV of the gap.", "Doping only moves the Fermi level in the static crystal's bands, which is crude at 10²¹ per cm³. Phonon drag and polarons are left out, and whether the crystal can be so doped or so heated isn't calculated.", "The remaining notes are on the crystal's structure and ground state.", "The gap in r²SCAN+rVV10 is typically 20 to 30% too narrow, by our tests."], "structure": {"cell": {"a": 4.829, "b": 6.463, "c": 8.531, "alpha": 85.91, "beta": 89.75, "gamma": 88.94}, "sites": [["Li", "1a", 0, 0, 0], ["In", "1c", 0, 0.5, 0], ["I", "2i", 0.013, 0.7988, 0.6577], ["I", "2i", 0.4913, 0.7227, 0.2625], ["O", "2i", 0.1436, 0.7661, 0.8626], ["O", "2i", 0.2097, 0.0327, 0.6043], ["O", "2i", 0.2441, 0.6144, 0.5727], ["O", "2i", 0.2536, 0.2665, 0.8962], ["O", "2i", 0.2827, 0.5123, 0.1913], ["O", "2i", 0.2788, 0.9384, 0.1878]], "relaxed_in": "r²SCAN+rVV10", "starting_structure": "a calculated one from the Materials Project"}, "values": {"net_doping_per_cm3": [1e+18, 1e+19, 1e+20, 1e+21], "seebeck_coefficient_microvolt_per_K": {"300 K": [-571, -374, -186, -50], "600 K": [-658, -460, -266, -96], "900 K": [-708, -510, -313, -130]}, "seebeck_coefficient_with_scattering_by_density_of_states_microvolt_per_K": {"300 K": [-519, -322, -142, -10], "600 K": [-606, -408, -215, -42], "900 K": [-655, -457, -260, -77]}, "seebeck_coefficient_by_axis_microvolt_per_K": {"best conducting": {"300 K": [-577, -380, -191, -41], "600 K": [-656, -457, -261, -82], "900 K": [-698, -500, -303, -121]}, "second": {"300 K": [-565, -368, -183, -64], "600 K": [-667, -470, -277, -116], "900 K": [-725, -526, -330, -144]}, "third": {"300 K": [-569, -372, -182, -47], "600 K": [-652, -454, -259, -92], "900 K": [-702, -504, -307, -124]}}, "conductivity_over_relaxation_time_1e18_per_ohm_m_s": {"300 K": [0.021, 0.21, 2.0, 15], "600 K": [0.017, 0.17, 1.7, 13], "900 K": [0.014, 0.14, 1.4, 11]}, "conductivity_over_relaxation_time_by_axis_1e18_per_ohm_m_s": {"best conducting": {"300 K": [0.028, 0.28, 2.7, 20], "600 K": [0.023, 0.23, 2.2, 16], "900 K": [0.018, 0.18, 1.7, 13]}, "second": {"300 K": [0.02, 0.2, 1.9, 15], "600 K": [0.017, 0.17, 1.6, 14], "900 K": [0.014, 0.14, 1.4, 12]}, "third": {"300 K": [0.016, 0.16, 1.5, 9.5], "600 K": [0.012, 0.12, 1.2, 8.5], "900 K": [0.0096, 0.096, 0.93, 7.2]}}, "fermi_level_above_the_conduction_band_bottom_eV": {"300 K": [-0.11, -0.05, 0.02, 0.17], "600 K": [-0.28, -0.16, -0.03, 0.14], "900 K": [-0.47, -0.29, -0.11, 0.11]}, "conductivity_mass_in_electron_masses": {"300 K": [1.3, 1.3, 1.4, 1.9], "600 K": [1.6, 1.6, 1.7, 2.2], "900 K": [2.0, 2.0, 2.1, 2.6]}, "seebeck_mass_in_electron_masses": {"300 K": [1.8, 1.8, 1.8, 1.7], "600 K": [1.8, 1.8, 1.8, 1.7], "900 K": [1.8, 1.8, 1.8, 1.7]}, "highest_power_factor_over_relaxation_time_1e10_W_per_m_K2_s": {"300 K": 7.2, "600 K": 15, "900 K": 20}, "doping_at_that_power_factor_per_cm3": {"300 K": 2e+20, "600 K": 4e+20, "900 K": 5e+20}, "seebeck_coefficient_at_that_power_factor_microvolt_per_K": {"300 K": -153, "600 K": -166, "900 K": -176}, "gap_of_these_bands_eV": 4.6}, "ground_state": {"method": "r²SCAN+rVV10", "program": "dft", "energy_above_hull_meV_per_atom": 0, "magnetic_order": "none"}, "notes_on_the_results": {"notes": ["The bands are r²SCAN's, corrected by a fit to HSE06's own levels at 40 k-points. Near the edges the fit misses a point that is left out of it by about 5 meV, on average.", "The bands have a gap of 4.60 eV, against a gap of 3.72 eV in r²SCAN with spin–orbit coupling.", "Within 0.3 eV of their bottom, the conduction bands have minima at a point near k = (0.4, 0.4, −0.13) (2 valleys) and at a point near k = (−0.13, 0.13, 0.48) (2 valleys, 0.19 eV higher). Here k is in the reciprocal axes of the conventional cell. Valleys with a barrier of under 15 meV between them count as one. Where two bands cross, the interpolation can make the crossing look like a valley.", "The sums count the calculated bands' states within 1.2 eV of the band edges, with BoltzTraP2's limit on the Fermi function's argument (fd._FD_XMAX) set to 60. For the second set, our script finds the mean squared velocity at each energy in bins of 0.005 meV, on up to eight randomly shifted k-meshes.", "BoltzTraP2 interpolated the bands from 940 k-points that symmetry leaves distinct, and misses further points near the edges by about 1 meV. The crystal's lattice planes lie up to 8.5 Å apart, so each k-point near a band edge was put on a line of 12 across the zone, at right angles to those planes. As a check, the sums were repeated with lines of half as many, and with a Fourier series that is smoother from one line to the next, each time with other random shifts. That changes the given tables of Seebeck coefficients and conductivities by 1% or less, with a coefficient's size taken as at least 86 μV/K and at most 500."]}, "run_times": {"this_property": ["r²SCAN single point (18 atoms, 36 k-points): 12 s on 4 vCPUs (AMD EPYC).", "r²SCAN single point (18 atoms, 144 k-points): 18 s on 16 vCPUs (AMD EPYC).", "r²SCAN single point with band energies, 2 runs (18 atoms, 36 k-points): 7 s (bands at 39 k-points) and 9 s (bands at 156 k-points) on 16 vCPUs (AMD EPYC).", "r²SCAN single point with band energies, 2 runs (18 atoms, 36 k-points, bands at 15 k-points): 15 to 19 s each on 4 vCPUs (AMD EPYC).", "r²SCAN+SOC single point with band energies, 5 runs (18 atoms, 36 k-points): from 12 s (bands at 10 k-points) to 42 s (bands at 86 k-points) on 16 vCPUs (AMD EPYC), summing to 2.6 min.", "Gaussian-process model of a hybrid's correction to the bands, 3 runs: 2 s each on 4 vCPUs (AMD EPYC), summing to 6 s.", "HSE06+SOC single point with band energies, 3 runs (18 atoms, 18 k-points, light settings): from 94 s (bands at 9 k-points) to 2.4 min (bands at 12 k-points) on 16 vCPUs (AMD EPYC), summing to 5.8 min.", "r²SCAN+SOC single point with band energies, 7 runs (18 atoms, 36 k-points): from 48 s (bands at 95 k-points) to 2.4 min (bands at 96 k-points) on 16 vCPUs (Intel Xeon), summing to 11 min.", "BoltzTraP2, band interpolation and Boltzmann transport, 3 runs (18 atoms, 14 bands): from 16 s (940 irreducible k-points) to 17 s (472 irreducible k-points) on 4 vCPUs (AMD EPYC), summing to 49 s.", "BoltzTraP2, band interpolation and search for valleys (18 atoms, 14 bands, 277 irreducible k-points): 2 s on 4 vCPUs (AMD EPYC).", "Together these used 5.5 vCPU-hours."]}}